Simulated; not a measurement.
{"formula": "SrPdV2O8", "space_group": "P-3m1", "property": "elastic stiffness", "method": {"name": "r²SCAN, from the stresses under strains of about 1% with the atoms relaxed, at 0 K", "program": "dft", "known_error": "In our tests of r²SCAN on semiconductors and insulators without moments, the bulk modulus was typically 6% from the measured one (167 crystals), and the shear modulus 4%, mostly too high (57)."}, "notes": ["The constants are the independent ones, in Voigt's notation, with x along a and y in the plane of a and b.", "The first three moduli are a polycrystal's, as Hill's means of Reuss's and Voigt's bounds, and they give the sound speeds and the Debye temperature. The hydrostatic bulk modulus is a single crystal's, in the limit of zero pressure. The minimum conductivity is Cahill's estimate of what vibrations alone would carry in the same solid fully disordered, at high temperature, and isn't the crystal's.", "An elastically stable crystal can still have unstable vibrations.", "The remaining notes are on the crystal's structure and ground state.", "In our tests on compounds of Rh, Ir, Pd, Pt or Au with oxygen or a halogen, the gap in r²SCAN was typically 30 to 50% narrower than HSE06's, which may itself be too wide."], "caution": "Some of these results are doubtful; see the notes after them.", "values": {"bulk_modulus_GPa": 82.4, "shear_modulus_GPa": 19.5, "young_modulus_GPa": 54.2, "poisson_ratio": 0.39, "elastically_stable": true, "elastic_constants_GPa": {"C11": 147, "C12": 76.4, "C13": 52.0, "C33": 106, "C44": 14.3, "C14": 16.0}, "density_g_per_cm3": 3.98, "hydrostatic_bulk_modulus_GPa": 80.3, "bulk_modulus_bounds_GPa": [80.3, 84.4], "shear_modulus_bounds_GPa": [11.7, 27.3], "universal_anisotropy_index": 6.7, "bulk_over_shear_modulus": 4.23, "young_moduli_along_x_y_z_GPa": [57.2, 57.2, 81.7], "linear_compressibilities_along_x_y_z_per_TPa": [2.96, 2.96, 6.53], "longitudinal_sound_speed_km_per_s": 5.22, "transverse_sound_speed_km_per_s": 2.21, "mean_sound_speed_km_per_s": 2.5, "debye_temperature_K": 304, "minimum_lattice_thermal_conductivity_W_per_m_K": 0.89}, "structure": {"cell": {"a": 5.498, "c": 6.756}, "sites": [["Sr", "1a", 0, 0, 0], ["Pd", "1b", 0, 0, 0.5], ["V", "2d", "1/3", "2/3", 0.2482], ["O", "2d", "1/3", "2/3", 0.0063], ["O", "6i", 0.1583, 0.8417, 0.3158]], "relaxed_in": "r²SCAN", "starting_structure": "a calculated one from the Alexandria database"}, "ground_state": {"method": "r²SCAN", "program": "dft", "energy_above_hull_meV_per_atom": 70, "magnetic_order": "none"}, "notes_on_the_results": {"notes": ["The crystal is so anisotropic that its polycrystal's shear modulus, and what follows from that, is only a rough guide."]}, "run_times": {"this_property": ["r²SCAN relaxation in a fixed cell for the elastic constants, 4 runs (12 atoms, 135 k-points): from 10 s (4 steps) to 17 s (7 steps) on 16 vCPUs (AMD EPYC), summing to 56 s.", "r²SCAN relaxation in a fixed cell for the elastic constants (12 atoms, 135 k-points, 2 steps): 14 s on 4 vCPUs (AMD EPYC).", "Together these used 16 vCPU-minutes."]}}